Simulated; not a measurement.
{"series": "The intrinsic stacking fault on (1 1 1) in fcc Al, by normal strain", "what_changes": "the normal strain", "about": "These values are gathered from the members' own records, and the series may have further members that aren't given here. A pair of members is compared in the methods that have both. The methods disagree on it if two put it in opposite orders, each by more than any stated margin, and it's otherwise too close to tell if one is within that margin. Signs are counted likewise. A percentage is null where the mean size is within the margin. Agreement between methods doesn't show that they're right.", "quantities": [{"quantity": "the fault's energy, in mJ/m²", "methods_and_checks": [{"for": ["−3% of normal strain", "+3% of normal strain"], "about": "r²SCAN relaxed a member in the DFT code, with plane waves and PAW, and any other functional is a single point on that structure, scaled to its own volume but for HSE06 and TASK. The strain lies along the normal, with the plane's lattice held. Every functional's energy is at r²SCAN's constant normal stress, and counts the work done against that, which is most of the strain's effect, so their agreement on it says little. Against measured intrinsic faults in eight fcc metals, three of them from compilations, the median error was 7% (11 mJ/m²) in r²SCAN, 9% in PBEsol and 21% in RPBE. Other stackings weren't checked, nor any hcp metal but Co. The effect of strain or of carriers hasn't been checked against measurements."}, {"for": ["none"], "about": "r²SCAN relaxed a member in the DFT code, with plane waves and PAW, and any other functional is a single point on that structure, scaled to its own volume but for HSE06 and TASK. Against measured intrinsic faults in eight fcc metals, three of them from compilations, the median error was 7% (11 mJ/m²) in r²SCAN, 9% in PBEsol and 21% in RPBE. Other stackings weren't checked, nor any hcp metal but Co."}], "members": [{"member": "−3% of normal strain", "r2SCAN": 182.0, "PBEsol": 155.0, "RPBE": 148.0, "LDA": 163.0}, {"member": "none", "r2SCAN": 159.0, "PBEsol": 128.0, "RPBE": 121.0, "LDA": 135.0}, {"member": "+3% of normal strain", "r2SCAN": 136.0, "PBEsol": 104.0, "RPBE": 94.8, "LDA": 109.0}], "agreement": {"margin": 2.0, "all methods": {"on_each_member's_sign": {"agree": 3, "disagree": 0}, "on_each_pair's_order": {"agree": 3, "disagree": 0}}, "PBEsol against r2SCAN": {"on_each_member's_sign": {"agree": 3, "disagree": 0}, "on_each_pair's_order": {"agree": 3, "disagree": 0}, "mean_difference": -30.0, "mean_absolute_difference_as_percent_of_the_mean_size": 18.9, "mean_absolute_difference_in_changes_between_members_as_percent_of_their_mean_size": 10.9}, "RPBE against r2SCAN": {"on_each_member's_sign": {"agree": 3, "disagree": 0}, "on_each_pair's_order": {"agree": 3, "disagree": 0}, "mean_difference": -37.7, "mean_absolute_difference_as_percent_of_the_mean_size": 23.7, "mean_absolute_difference_in_changes_between_members_as_percent_of_their_mean_size": 15.7}, "LDA against r2SCAN": {"on_each_member's_sign": {"agree": 3, "disagree": 0}, "on_each_pair's_order": {"agree": 3, "disagree": 0}, "mean_difference": -23.3, "mean_absolute_difference_as_percent_of_the_mean_size": 14.7, "mean_absolute_difference_in_changes_between_members_as_percent_of_their_mean_size": 17.4}}}]}